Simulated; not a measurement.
{"formula": "Li2MnTi2S6", "space_group": "C2/m", "property": "electric field gradients and quadrupole couplings", "method": {"name": "r²SCAN", "program": "dft", "known_error": "In our tests on 74 crystals, none a known magnet or with a U, 83 quadrupole couplings lay typically 10% from the measured ones, but small ones can be far off, and in four salts with nearly degenerate d orbitals Fe's Mössbauer splittings were mostly 1.6 to 3 times too large."}, "notes": ["The gradients are for atoms at rest. Vzz is the tensor's principal value of largest size. A coupling is the size of eQVzz/h, for the isotope's tabulated quadrupole moment Q (Stone, IAEA, INDC(NDS)-0833, 2021). A site's number counts its element's sites in the structure's order.", "The gradients are those of the magnetic state, whose order, uneven filling of the orbitals or slight distortion can give a site a gradient or an asymmetry that the structure's symmetry forbids. Where it makes a site's atoms differ, the largest is given. An NQR line leaves out the hyperfine field of that order, which would split it.", "The remaining notes are on the crystal's structure and ground state.", "r²SCAN can choose the wrong magnetic order, or give one to a crystal that really has none."], "caution": "Some of these results are doubtful; see the notes after them.", "values": {"sites": {"Li": {"Vzz_1e21_V_per_m2": 0.017, "asymmetry": 0.26, "isotope": "7Li", "quadrupole_coupling_size_MHz": 0.017, "highest_NQR_line_MHz": 0.009}, "Mn": {"Vzz_1e21_V_per_m2": 1.46, "asymmetry": 0.9, "Vzz_axis": "at 79° to its shortest bond (to S)", "isotope": "55Mn", "quadrupole_coupling_size_MHz": 11.7, "highest_NQR_line_MHz": 3.14}, "Ti": {"Vzz_1e21_V_per_m2": -0.85, "asymmetry": 0.68, "isotope": "49Ti", "quadrupole_coupling_size_MHz": 5.06, "highest_NQR_line_MHz": 1.03}, "S1": {"Vzz_1e21_V_per_m2": 1.3, "asymmetry": 0.43, "isotope": "33S", "quadrupole_coupling_size_MHz": 2.18, "highest_NQR_line_MHz": 1.12}, "S2": {"Vzz_1e21_V_per_m2": -0.96, "asymmetry": 0.92, "isotope": "33S", "quadrupole_coupling_size_MHz": 1.6, "highest_NQR_line_MHz": 0.907}}}, "structure": {"cell": {"a": 6.075, "b": 10.685, "c": 6.39, "beta": 108.38}, "sites": [["Li", "4g", 0, 0.1639, 0], ["Mn", "2c", 0, 0, 0.5], ["Ti", "4h", 0, 0.3337, 0.5], ["S", "4i", 0.2659, 0, 0.2712], ["S", "8j", 0.2471, 0.1746, 0.7297]], "relaxed_in": "r²SCAN", "starting_structure": "a calculated one from the Alexandria database"}, "ground_state": {"method": "r²SCAN", "program": "dft", "energy_above_hull_meV_per_atom": 12, "magnetic_order": "ferromagnetic"}, "notes_on_the_results": {"notes": ["By Löwdin's projections, Mn's d orbitals hold 5.36 electrons, and dxy + dx²−y² − (dxz + dyz)/2 − dz² is +0.04, with z along the axis of Vzz. These counts move charge from anions to cations, so they compare only between sites with like neighbours, and to about 0.03 electron. A positive imbalance makes Vzz more positive, but uneven p orbitals, which aren't counted, often outweigh it.", "Where the asymmetry is near 1, Vzz's sign and axis say little.", "The remaining notes are on the crystal's structure and ground state.", "Calculated moments can open a gap as narrow as this crystal's in one that is really a metal, as r²SCAN's do in TaSe₂, though a real gap may also be wider."]}, "run_times": {"this_property": ["r²SCAN single point with electric field gradients (11 atoms, 192 k-points, spin-polarised): 11 s on 16 vCPUs (Intel Xeon).", "r²SCAN single point (11 atoms, 192 k-points, spin-polarised): 26 s on 16 vCPUs (Intel Xeon).", "Together these used 9.9 vCPU-minutes."]}}